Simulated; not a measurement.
{"formula": "Ba2PtSnO6", "space_group": "R-3m", "property": "spin–orbit splittings at the band edges", "method": {"name": "r²SCAN with spin–orbit coupling", "program": "dft", "known_error": "In our tests on 11 semiconductors with no atom heavier than tellurium, r²SCAN's split-off energies were typically 5% under the measured ones (in Carrier and Wei, arXiv:cond-mat/0403409), while its gaps are usually too narrow, and its spin splittings have had only one test against measurement (Sakano et al., arXiv:1205.3005)."}, "notes": ["The bands, and so the gap, were made self-consistent with spin–orbit coupling, with no atom moved.", "The crystal has an inversion, which with time reversal keeps every level twofold, so no band's spins are split.", "Coordinates of k are in the reciprocal axes of the conventional cell.", "The remaining notes are on the crystal's structure and ground state.", "In our tests on compounds of Rh, Ir, Pd, Pt or Au with oxygen or a halogen, the gap in r²SCAN was typically 30 to 50% narrower than HSE06's, which may itself be too wide."], "structure": {"cell": {"a": 5.838, "c": 29.654}, "sites": [["Ba", "6c", 0, 0, 0.1282], ["Ba", "6c", 0, 0, 0.2862], ["Pt", "3a", 0, 0, 0], ["Pt", "3b", 0, 0, 0.5], ["Sn", "6c", 0, 0, 0.4071], ["O", "18h", 0.1526, 0.8474, 0.4555], ["O", "18h", 0.1606, 0.8394, 0.0402]], "relaxed_in": "r²SCAN", "starting_structure": "a calculated one from the Alexandria database"}, "values": {"r²SCAN_gap_without_the_coupling_eV": 1.58, "r²SCAN_gap_with_the_coupling_eV": 1.49, "valence_top_at": "zone-boundary point k = (0, 0.5, 1)", "conduction_bottom_at": "zone-boundary point k = (0.5, 0, 0.5)", "valence_spin_splitting_meV": 0, "valence_spin_splitting_coefficient_α_eV_Å": 0, "conduction_spin_splitting_meV": 0, "conduction_spin_splitting_coefficient_α_eV_Å": 0}, "ground_state": {"method": "r²SCAN", "program": "dft", "energy_above_hull_meV_per_atom": 64, "magnetic_order": "none"}, "notes_on_the_results": {"notes": ["Without the coupling, neither edge is a threefold level that lies clear of the other bands, so no split-off energy is given."]}, "run_times": {"this_property": ["r²SCAN+SOC single point with band energies (20 atoms, 32 k-points, with a search for the band edges over many further k-points): 14 s on 16 vCPUs (AMD EPYC)."]}}